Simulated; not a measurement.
{"material": "amorphous Be₀.₉Ge₀.₁O₁.₁ on 4H-SiC", "family": "amorphous insulators on GaN and silicon carbide", "design": {"channel": "4H-SiC", "host": "Be", "guest": "Ge", "share": 0.1, "nitrogen": 0}, "what": "one cell of amorphous Be₀.₉Ge₀.₁O₁.₁", "formula": "Be62Ge7O76", "method": "Quenched from the melt with the learned potential PET-MAD, which also gave the vibrations, and relaxed with its cell in r²SCAN (our DFT code). The gap with vibrations is from one snapshot, so its difference from the gap at rest is noisy. A gap is at Γ. It passes over one filled level for every 20 anions, and up to as many empty ones that are spread over fewer than ten atoms. The optical permittivity is from r²SCAN in VASP.", "check_against_measurements": {"summary": "Barriers for holes were compared with 18 photoemission values from three groups, mostly of simple oxides on GaN. A change of insulator within one group's values was 0.63 eV off, against 1.03 eV for predicting no change, but among the metal oxides alone it was hardly better than predicting no change. Barriers for electrons failed the same check (1.6 eV off, no better than no change), and oxynitrides, the interface's own dipole and the other properties are unchecked.", "properties": {"barrier for holes": {"bar": "missed, with an error in a change of 0.63 eV, where 0.5 was allowed and predicting no change gives 1.03", "least_change_taken_as_resolved": "0.65 eV"}}, "failed": {"barrier for electrons": "an error in a change of 1.63 eV, against a bar of 0.50 and 1.60 for predicting no change"}}, "known_limit": "Against 12 measured cases on GaN and SiC, ten of this method's conduction edges were within about 0.8 eV, as often high as low. MgO's was about 3 eV too low, and that of an oxide of Al and Ti 1.5 eV too high. So a change in the barrier for electrons between insulators was no better than predicting none.", "caveats": ["By our own rule, a cell is partly crystallised if its cations' strongest Bragg peak is over half a perfect crystal's. Glassy ones have 0.15 to 0.4 of it, and some lie between.", "The hybrid's gaps of these glasses can miss those of real films by about 2 eV either way. Silica's is 9.9 eV against a measured 8.9 (Afanas'ev and Stesmans, 2000), and MgO's barriers on GaN are 2.3 eV for holes and 0.1 for electrons, against a measured 1.2 and 2.8 (Supardan and colleagues, 2019)."], "quench_ps": 15.6, "partly_crystallised": false, "density_g_cm3": 2.788, "optical_permittivity_zz": 2.719, "gap_ev": {"r2scan": 4.2, "hse06": 5.426, "dielectric_dependent_pbe0": 7.42, "dielectric_dependent_pbe0_with_vibrations": 6.883}, "cations": {"Be": {"anions_around": 3.613, "median_bond_angstrom": 1.611}, "Ge": {"anions_around": 4.0, "median_bond_angstrom": 1.752}}, "largest_force_left_ev_angstrom": 0.036, "structure_from_learned_potential": {"lattice_angstrom": [[11.09, 0.0, 0.0], [0.0, 11.09, 0.0], [0.0, 0.0, 11.09]], "sites_fractional": [["Be", 0.8819, 0.6832, 0.3427], ["Be", 0.0715, 0.8632, 0.1855], ["O", 0.3615, 0.1361, 0.078], ["O", 0.4989, 0.3499, 0.0841], ["O", 0.393, 0.646, 0.3378], ["O", 0.7328, 0.5397, 0.5558], ["O", 0.1689, 0.0299, 0.5331], ["O", 0.3561, 0.7576, 0.5218], ["Be", 0.1757, 0.4918, 0.6625], ["O", 0.8519, 0.5956, 0.2308], ["O", 0.1309, 0.8241, 0.0643], ["Be", 0.989, 0.6446, 0.1883], ["O", 0.3131, 0.5342, 0.1323], ["Ge", 0.9257, 0.0018, 0.9785], ["O", 0.5409, 0.9147, 0.7969], ["O", 0.7528, 0.7372, 0.3921], ["O", 0.0633, 0.1938, 0.6841], ["Be", 0.1898, 0.2466, 0.6633], ["Be", 0.6592, 0.4705, 0.6609], ["Be", 0.0385, 0.7549, 0.9754], ["Ge", 0.9349, 0.0889, 0.253], ["O", 0.9346, 0.4068, 0.6225], ["Be", 0.269, 0.025, 0.6291], ["O", 0.2415, 0.2654, 0.902], ["Be", 0.3601, 0.4249, 0.8309], ["O", 0.5469, 0.9678, 0.0309], ["O", 0.943, 0.6091, 0.4537], ["O", 0.4123, 0.0838, 0.853], ["Be", 0.6178, 0.096, 0.5278], ["Be", 0.2803, 0.3925, 0.4975], ["Be", 0.376, 0.9465, 0.8215], ["Be", 0.5061, 0.8581, 0.947], ["Be", 0.0638, 0.6979, 0.7385], ["O", 0.2219, 0.4683, 0.7921], ["Be", 0.5035, 0.9767, 0.3554], ["Be", 0.6777, 0.6488, 0.4829], ["O", 0.6978, 0.7481, 0.1391], ["O", 0.7816, 0.9421, 0.7621], ["O", 0.7512, 0.1117, 0.5749], ["O", 0.6055, 0.5464, 0.766], ["Ge", 0.1556, 0.275, 0.2723], ["Be", 0.3799, 0.6473, 0.1935], ["O", 0.0523, 0.8044, 0.4985], ["O", 0.385, 0.295, 0.4988], ["Be", 0.4281, 0.5, 0.0559], ["Ge", 0.7243, 0.5979, 0.8558], ["Be", 0.1735, 0.5663, 0.8869], ["Be", 0.2927, 0.65, 0.4437], ["Be", 0.8333, 0.4553, 0.2088], ["Be", 0.1381, 0.3673, 0.8904], ["O", 0.6953, 0.4118, 0.195], ["Be", 0.3354, 0.1135, 0.2867], ["O", 0.1692, 0.3648, 0.5919], ["O", 0.1255, 0.478, 0.9855], ["Be", 0.5654, 0.2848, 0.7607], ["Be", 0.1454, 0.5294, 0.3195], ["O", 0.542, 0.64, 0.4985], ["Be", 0.3449, 0.203, 0.8159], ["Be", 0.8958, 0.2696, 0.3637], ["Be", 0.7297, 0.2109, 0.6872], ["O", 0.7479, 0.2963, 0.9597], ["Be", 0.4574, 0.2185, 0.147], ["O", 0.1651, 0.8958, 0.3011], ["O", 0.999, 0.2412, 0.2516], ["Be", 0.9844, 0.8653, 0.5972], ["O", 0.2946, 0.1614, 0.6755], ["O", 0.1613, 0.6445, 0.3976], ["O", 0.0201, 0.102, 0.911], ["Be", 0.6611, 0.0246, 0.0813], ["O", 0.5349, 0.7197, 0.9435], ["O", 0.6166, 0.162, 0.1493], ["O", 0.3787, 0.986, 0.307], ["O", 0.5106, 0.4347, 0.3458], ["Be", 0.9271, 0.4189, 0.7617], ["Be", 0.4223, 0.034, 0.9955], ["Be", 0.5327, 0.0618, 0.7673], ["Be", 0.8678, 0.8312, 0.8001], ["O", 0.4082, 0.6806, 0.7241], ["O", 0.1984, 0.1309, 0.3174], ["Be", 0.2658, 0.228, 0.0334], ["Be", 0.0075, 0.5125, 0.0619], ["O", 0.2059, 0.316, 0.1301], ["Be", 0.5643, 0.4713, 0.2215], ["O", 0.5445, 0.8412, 0.3559], ["Ge", 0.8679, 0.4807, 0.4979], ["Be", 0.424, 0.6317, 0.5945], ["Be", 0.1321, 0.0122, 0.3941], ["Be", 0.2719, 0.8272, 0.0477], ["O", 0.4132, 0.5191, 0.9155], ["Ge", 0.6544, 0.3068, 0.086], ["O", 0.5194, 0.583, 0.1447], ["O", 0.1113, 0.6852, 0.867], ["Be", 0.8913, 0.0936, 0.4992], ["Be", 0.6003, 0.6643, 0.0589], ["Be", 0.4558, 0.5407, 0.4143], ["Be", 0.8098, 0.6506, 0.0998], ["O", 0.8044, 0.1659, 0.3036], ["O", 0.9445, 0.0055, 0.6068], ["O", 0.3427, 0.5273, 0.5204], ["Be", 0.9815, 0.1957, 0.8126], ["Be", 0.6702, 0.8657, 0.7869], ["Ge", 0.6793, 0.8236, 0.2733], ["O", 0.7769, 0.0616, 0.993], ["Be", 0.4105, 0.2034, 0.599], ["O", 0.1063, 0.6076, 0.638], ["Be", 0.0186, 0.295, 0.5842], ["O", 0.9314, 0.853, 0.9318], ["O", 0.629, 0.1638, 0.804], ["O", 0.8438, 0.492, 0.8393], ["Be", 0.1957, 0.4702, 0.112], ["Be", 0.0961, 0.7852, 0.3686], ["O", 0.9551, 0.6534, 0.0493], ["O", 0.7162, 0.9702, 0.2213], ["O", 0.9663, 0.79, 0.7091], ["O", 0.7486, 0.7432, 0.8057], ["O", 0.6624, 0.3354, 0.6709], ["Be", 0.4722, 0.6311, 0.8457], ["O", 0.3544, 0.8933, 0.9515], ["Be", 0.4484, 0.314, 0.3761], ["O", 0.9913, 0.762, 0.2683], ["O", 0.4142, 0.2258, 0.2787], ["Be", 0.6781, 0.1, 0.2821], ["Be", 0.3526, 0.7932, 0.6595], ["O", 0.9763, 0.9902, 0.138], ["O", 0.3388, 0.7852, 0.1644], ["O", 0.8435, 0.1729, 0.7716], ["O", 0.0842, 0.5329, 0.1969], ["Be", 0.7479, 0.1635, 0.8863], ["Be", 0.063, 0.0758, 0.6071], ["O", 0.8561, 0.4014, 0.363], ["O", 0.7152, 0.5833, 0.0107], ["O", 0.9045, 0.421, 0.0837], ["O", 0.1907, 0.3998, 0.3656], ["O", 0.5116, 0.1077, 0.6184], ["O", 0.5932, 0.0756, 0.3927], ["O", 0.9788, 0.02, 0.3847], ["Be", 0.0652, 0.6632, 0.5143], ["O", 0.9529, 0.2232, 0.485], ["Be", 0.302, 0.88, 0.2585], ["Be", 0.8296, 0.0451, 0.6889], ["Be", 0.4642, 0.7414, 0.4219], ["O", 0.3102, 0.9168, 0.7018], ["Be", 0.8666, 0.3861, 0.9553], ["O", 0.4321, 0.3163, 0.7751], ["O", 0.9961, 0.3373, 0.8532]]}, "structure_after_r2scan": {"lattice_angstrom": [[11.126, 0.067, 0.127], [0.067, 11.045, 0.083], [0.127, 0.083, 11.066]], "sites_fractional": [["Be", 0.881, 0.6824, 0.3427], ["Be", 0.0713, 0.8637, 0.1836], ["O", 0.3606, 0.1347, 0.0809], ["O", 0.4984, 0.3481, 0.0754], ["O", 0.3946, 0.646, 0.3396], ["O", 0.7331, 0.5433, 0.5599], ["O", 0.1708, 0.0285, 0.5326], ["O", 0.3522, 0.7566, 0.5234], ["Be", 0.1795, 0.4921, 0.6597], ["O", 0.8506, 0.5953, 0.2311], ["O", 0.1313, 0.8232, 0.0626], ["Be", 0.9887, 0.6439, 0.1872], ["O", 0.3127, 0.5319, 0.1376], ["Ge", 0.9245, 0.0012, 0.9795], ["O", 0.5435, 0.9153, 0.7974], ["O", 0.7519, 0.7372, 0.393], ["O", 0.0632, 0.1924, 0.6824], ["Be", 0.1886, 0.2467, 0.6634], ["Be", 0.6591, 0.4725, 0.6641], ["Be", 0.0412, 0.755, 0.9739], ["Ge", 0.9354, 0.091, 0.2523], ["O", 0.9334, 0.4054, 0.6221], ["Be", 0.2681, 0.0257, 0.6295], ["O", 0.2385, 0.2617, 0.9029], ["Be", 0.3612, 0.4283, 0.8293], ["O", 0.5465, 0.9673, 0.0313], ["O", 0.9441, 0.6068, 0.4519], ["O", 0.4121, 0.0846, 0.854], ["Be", 0.6198, 0.0975, 0.5283], ["Be", 0.2782, 0.3903, 0.4955], ["Be", 0.3763, 0.9476, 0.8217], ["Be", 0.5069, 0.8581, 0.9468], ["Be", 0.0665, 0.6978, 0.7384], ["O", 0.2252, 0.4681, 0.7892], ["Be", 0.5013, 0.9777, 0.3583], ["Be", 0.6757, 0.6509, 0.486], ["O", 0.696, 0.7486, 0.1393], ["O", 0.7828, 0.944, 0.7639], ["O", 0.7523, 0.1129, 0.574], ["O", 0.6069, 0.5454, 0.7725], ["Ge", 0.154, 0.2757, 0.2733], ["Be", 0.38, 0.6453, 0.1949], ["O", 0.0489, 0.8034, 0.4959], ["O", 0.3831, 0.2924, 0.4967], ["Be", 0.428, 0.4964, 0.0577], ["Ge", 0.7253, 0.5987, 0.8569], ["Be", 0.1795, 0.5666, 0.8851], ["Be", 0.291, 0.6501, 0.4446], ["Be", 0.8318, 0.4548, 0.2076], ["Be", 0.1382, 0.3662, 0.8909], ["O", 0.6943, 0.4107, 0.1938], ["Be", 0.3354, 0.1135, 0.2787], ["O", 0.1682, 0.3652, 0.5918], ["O", 0.1279, 0.4781, 0.9846], ["Be", 0.5645, 0.2847, 0.7611], ["Be", 0.1478, 0.5299, 0.3172], ["O", 0.5399, 0.6373, 0.5003], ["Be", 0.3436, 0.2036, 0.8159], ["Be", 0.8933, 0.27, 0.3645], ["Be", 0.7307, 0.2127, 0.6855], ["O", 0.7511, 0.2974, 0.9588], ["Be", 0.4577, 0.2193, 0.1435], ["O", 0.1646, 0.8957, 0.2985], ["O", 0.9984, 0.2436, 0.252], ["Be", 0.9847, 0.8653, 0.5971], ["O", 0.2941, 0.1613, 0.6762], ["O", 0.1624, 0.6448, 0.395], ["O", 0.0188, 0.1007, 0.9089], ["Be", 0.6593, 0.0245, 0.0811], ["O", 0.5363, 0.7188, 0.9439], ["O", 0.6159, 0.1629, 0.1487], ["O", 0.3788, 0.9851, 0.3053], ["O", 0.5116, 0.4335, 0.3481], ["Be", 0.9296, 0.4212, 0.7605], ["Be", 0.4221, 0.0333, 0.9968], ["Be", 0.5347, 0.0628, 0.7696], ["Be", 0.8686, 0.8319, 0.8022], ["O", 0.4077, 0.6802, 0.7256], ["O", 0.1986, 0.1302, 0.3154], ["Be", 0.2642, 0.2266, 0.0345], ["Be", 0.0082, 0.5119, 0.0604], ["O", 0.2051, 0.3162, 0.1295], ["Be", 0.5685, 0.4757, 0.2267], ["O", 0.5435, 0.8414, 0.3601], ["Ge", 0.8662, 0.4803, 0.4983], ["Be", 0.4205, 0.6305, 0.5962], ["Be", 0.1329, 0.0118, 0.3927], ["Be", 0.2719, 0.8253, 0.0472], ["O", 0.4079, 0.521, 0.9174], ["Ge", 0.6537, 0.3084, 0.0841], ["O", 0.5191, 0.5812, 0.1448], ["O", 0.117, 0.6867, 0.8652], ["Be", 0.8941, 0.0928, 0.4985], ["Be", 0.6008, 0.6643, 0.0599], ["Be", 0.4553, 0.5387, 0.4175], ["Be", 0.8099, 0.6512, 0.0995], ["O", 0.8032, 0.1664, 0.3028], ["O", 0.9462, 0.006, 0.6072], ["O", 0.3399, 0.5258, 0.5231], ["Be", 0.9812, 0.1959, 0.8114], ["Be", 0.6726, 0.8666, 0.7874], ["Ge", 0.6784, 0.8238, 0.274], ["O", 0.776, 0.0614, 0.9927], ["Be", 0.4105, 0.202, 0.5982], ["O", 0.106, 0.6071, 0.6371], ["Be", 0.0167, 0.2937, 0.5831], ["O", 0.9312, 0.8525, 0.9327], ["O", 0.6292, 0.1646, 0.8071], ["O", 0.8468, 0.4946, 0.8392], ["Be", 0.1962, 0.47, 0.1116], ["Be", 0.0949, 0.7842, 0.3659], ["O", 0.9564, 0.653, 0.0483], ["O", 0.7137, 0.9707, 0.221], ["O", 0.9684, 0.7903, 0.7108], ["O", 0.7503, 0.7437, 0.8046], ["O", 0.6614, 0.3367, 0.6694], ["Be", 0.4725, 0.6317, 0.8476], ["O", 0.3556, 0.8926, 0.952], ["Be", 0.4484, 0.3115, 0.3738], ["O", 0.9909, 0.7616, 0.2667], ["O", 0.413, 0.2274, 0.2755], ["Be", 0.6773, 0.1009, 0.282], ["Be", 0.3505, 0.7932, 0.661], ["O", 0.9768, 0.9911, 0.1378], ["O", 0.3381, 0.7836, 0.164], ["O", 0.844, 0.1752, 0.7692], ["O", 0.0829, 0.5313, 0.1974], ["Be", 0.7484, 0.1645, 0.8859], ["Be", 0.0637, 0.0754, 0.606], ["O", 0.8489, 0.4007, 0.3659], ["O", 0.717, 0.5836, 0.0125], ["O", 0.9054, 0.4206, 0.0829], ["O", 0.191, 0.3995, 0.3653], ["O", 0.5146, 0.1106, 0.6213], ["O", 0.5913, 0.0757, 0.3946], ["O", 0.9789, 0.0206, 0.3846], ["Be", 0.0631, 0.6618, 0.5134], ["O", 0.9535, 0.2232, 0.4844], ["Be", 0.3025, 0.8797, 0.2574], ["Be", 0.8312, 0.0467, 0.6894], ["Be", 0.4628, 0.7404, 0.4231], ["O", 0.3117, 0.9179, 0.7034], ["Be", 0.8686, 0.3863, 0.9551], ["O", 0.4314, 0.3175, 0.7755], ["O", 0.9981, 0.3379, 0.8519]]}, "run_times": ["r²SCAN and HSE06 on the channel's crystal in our DFT code (8 atoms): 8 s on 16 vCPUs (Intel Xeon).", "melt, quench and vibrations of the glass with PET-MAD, 6 runs (145 atoms): 3,187 to 4,800 s each on 4 vCPUs (AMD EPYC).", "r²SCAN relaxation of the glass in our DFT code, 6 runs (145 atoms): 124 to 585 s each on 16 vCPUs (AMD EPYC, Intel Xeon).", "levels of the glass in our DFT code, once with HSE06 and twice with dielectric-dependent PBE0, 6 runs (145 atoms): 192 to 377 s each on 16 vCPUs (AMD EPYC, Intel Xeon).", "melt and quench of the insulator on the channel with PET-MAD, 10 runs (314 atoms): 1,521 to 2,587 s each on 16 vCPUs (AMD EPYC).", "r²SCAN relaxation of the stack in our DFT code, 10 runs (410 atoms): 165 to 643 s each on 16 vCPUs (AMD EPYC, Intel Xeon)."]}